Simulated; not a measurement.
{"formula": "Pd2Zn6Al", "space_group": "C2/m", "property": "Bader charges", "method": {"name": "r²SCAN, with Bader's analysis of the density", "program": "our DFT code", "known_error": "In our tests on over 100 crystals, our DFT code's and VASP's mean charges of an element differed by 0.01 e in the median, and by about 0.3 e at most, in perchlorates, where our DFT code's match a calculation with all the electrons."}, "notes": ["Sites are numbered by element in the order of the structure's list, and are given only where an element's atoms differ by 0.05 e or more.", "A Bader charge is not an oxidation state: in a salt it's usually smaller, and in an alloy it also counts how the atoms share the space.", "Our own script averages the atoms' charges, and gives any maximum of the density on a bond between two like atoms of a non-metal or metalloid to those atoms.", "Electrons between the atoms, as in an electride, count as an atom's unless the density has a maximum there."], "structure": {"cell": {"a": 12.61, "b": 2.79, "c": 8.993, "beta": 124.32}, "sites": [["Pd", "4i", 0.3467, 0, 0.7176], ["Zn", "4i", 0.0437, 0, 0.7409], ["Zn", "4i", 0.2401, 0, 0.1111], ["Zn", "4i", 0.3762, 0, 0.4525], ["Al", "2a", 0, 0, 0]], "relaxed_in": "r²SCAN", "starting_structure": "a calculated one from the Alexandria database"}, "values": {"mean_charges_e": {"Pd": -0.95, "Zn": 0.05, "Al": 1.59}, "charges_of_unlike_sites_e": {"Zn1": 0.04, "Zn2": -0.01, "Zn3": 0.13}, "mean_basin_volumes_Å3": {"Pd": 19.4, "Zn": 14.0, "Al": 8.1}}, "ground_state": {"method": "r²SCAN", "program": "our DFT code", "energy_above_hull_meV_per_atom": 112, "magnetic_order": "none"}, "run_times": {"this_property": ["Our DFT code, r²SCAN single point with Bader charges (9 atoms, 756 k-points): 12 s on 16 vCPUs (AMD EPYC)."]}}